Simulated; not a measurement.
{"formula": "Ba(N3)2", "space_group": "P2_1/m", "property": "effective masses", "method": {"name": "r²SCAN without spin–orbit coupling or phonons, as the bare bands' conductivity masses, averaged over each edge's carriers at 300 K", "program": "The DFT code and BoltzTraP2 26.3.1"}, "notes": ["A carrier's mass is the harmonic mean over directions.", "The distance to the next band is the least at one k-point, among the states within 0.1 eV of the edge.", "Values are capped at 50 mₑ. A heavier mass is only rough, and the interpolation's noise can make it far too light.", "The remaining notes are on the crystal's structure and ground state.", "r²SCAN makes azides too stable beside N₂. So an azide can seem stable though the real one would release energy by giving off N₂.", "The gap in r²SCAN is typically 20 to 30% too narrow, by our tests."], "caution": "Some of these results are doubtful; see the notes after them.", "values": {"electron_mass_mₑ": 1.4, "electron_masses_by_direction_mₑ": {"along a": 0.8, "along b": 1.2, "normal to the ab plane": 15}, "electron_density_of_states_mass_mₑ": 1.8, "effective_density_of_conduction_states_at_300_K_per_cm3": 6e+19, "conduction_bottom_at": "Γ", "distance_to_the_next_conduction_band_eV": 0.25, "hole_mass_mₑ": 5.3, "hole_masses_by_direction_mₑ": {"along a": 2.4, "along b": 7.0, "normal to the ab plane": "over 50"}, "hole_density_of_states_mass_mₑ": 6.0, "effective_density_of_valence_states_at_300_K_per_cm3": 3.7e+20, "valence_top_at": "Γ", "distance_to_the_next_valence_band_eV": 0.03}, "structure": {"cell": {"a": 5.451, "b": 4.389, "c": 9.634, "beta": 99.24}, "sites": [["Ba", "2e", 0.1722, 0.25, 0.2175], ["N", "2e", 0.1386, 0.25, 0.9032], ["N", "2e", 0.3508, 0.25, 0.8922], ["N", "2e", 0.5615, 0.25, 0.8837], ["N", "2e", 0.7088, 0.25, 0.3341], ["N", "2e", 0.7421, 0.25, 0.4575], ["N", "2e", 0.775, 0.25, 0.5811]], "relaxed_in": "r²SCAN", "starting_structure": "a measured one from the Crystallography Open Database"}, "ground_state": {"method": "r²SCAN", "program": "dft", "energy_above_hull_meV_per_atom": 65, "magnetic_order": "none"}, "notes_on_the_results": {"notes": ["Holes, whose edge lies at Γ: 2.39 mₑ along a, 6.99 along b and 190 normal to the ab plane, with a harmonic mean of 5.30. Their density-of-states mass, with all bands and valleys, is 6.03 mₑ. At the edge's own wavevector, the next band lies 0.10 eV lower. Among the states within 0.1 eV of the edge, that vertical distance falls to about 0.03 eV."], "on_the_method": {"known_error": "We have no test on bands as narrow as its holes', whose masses depend strongly on the functional, and whose real carriers often hop as small polarons, while in our tests the electrons' masses of 12 semiconductors were 8% off HSE06's."}}, "run_times": {"this_property": ["r²SCAN single point with band energies, 5 runs (14 atoms, 48 k-points): from 3 s (bands at 76 k-points) to 8 s (bands at 320 k-points) on 16 vCPUs (AMD EPYC), summing to 34 s.", "BoltzTraP2, band interpolation and Boltzmann transport (14 atoms, 7 bands, 580 irreducible k-points): 6 s on 4 vCPUs (AMD EPYC).", "Together these used 9.5 vCPU-minutes."]}}